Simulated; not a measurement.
{"formula": "GaO", "space_group": "P4_12_12", "property": "point defect", "of": {"defect": "S on O's site"}, "method": {"name": "r²SCAN supercell at one k-point, searched from several starting structures in PBEsol, corrected for its size, and set against HSE06's band edges", "program": "VASP 6.6.1, with our DFT code for the band edges and the permittivity, and pydefect 0.10.1 for the correction"}, "notes": ["Charges from +2 to −2 were calculated, in a supercell of 64 atoms whose images lie 10.7 Å apart. There, at one mean-value k-point, away from Γ, VASP relaxed 17 defect structures with PBEsol, and then, with r²SCAN, the best at each charge that the defect held. A relaxation stops, often at its first step in the second functional, once it is predicted to gain under 4 meV more in the first or 8 meV in the second, and that gain is counted. One that runs out of steps may have up to 50 meV left. The size correction (after Kumagai and Oba) uses a static permittivity of 6.7 to 7.2 by axis.", "An electron that might trap itself beside it wasn't sought. Only the nearest neighbours are listed, so longer bonds may be left out.", "The remaining notes are on the crystal's structure and ground state.", "The crystal lies 61 meV per atom above another structure of this formula, one from our own calculations in space group Pbca.", "The gap in r²SCAN is typically 20 to 30% too narrow, by our tests."], "caution": "Some of these results are doubtful; see the notes after them.", "structure": {"cell": {"a": 5.351, "c": 8.961}, "sites": [["Ga", "8b", 0.0532, 0.1641, 0.1523], ["O", "8b", 0.0587, 0.7375, 0.4604]], "relaxed_in": "r²SCAN", "starting_structure": "a calculated one from the Alexandria database"}, "values": {"stable_charges": null, "transition_levels": null, "formation_energy_with_fermi_level_at_valence_band_top_eV": null, "formation_energy_with_fermi_level_in_mid_gap_eV": null}, "ground_state": {"method": "r²SCAN", "program": "our DFT code", "energy_above_hull_meV_per_atom": 61, "magnetic_order": "none"}, "notes_on_the_results": {"notes": ["The band edges are HSE06's, by our DFT code, 4.9 eV apart. Aligned by the mean electrostatic potential, HSE06's valence-band top lies 0.42 eV below r²SCAN's, and its conduction-band bottom 0.36 eV above r²SCAN's, whose gap is 4.08 eV with the supercell's settings. Unless it is said below, a deep level stays put while those edges move, so its depth changes by that edge's shift.", "The defect's levels aren't settled, since at a charge of +2 the whole cell rearranged. Started from the same rearrangement, the perfect supercell gains nothing that matters in PBEsol, so the rearrangement is the defect's own, and reaches too far for this cell.", "The study goes on without counting those runs of the defect, so none of the numbers below is settled. As the Fermi level rises through the gap, the defect's charge goes from 0 to −2. (0/−2) lies 4.09 eV above the valence-band top and 0.78 eV below the conduction-band bottom. It takes more than one electron at once (negative U), and there the charge −1 lies 0.29 eV higher.", "At a charge of 0, it has 3 Ga at 2.25 to 2.32 Å, where O had 3 Ga at 1.86 to 1.92 Å, and lies 0.7 Å off the site. At a charge of −2, it has 3 Ga at 2.26 to 2.39 Å, where O had 3 Ga at 1.86 to 1.92 Å, and lies 0.9 Å off the site, and one O atom has moved 1.5 Å off its site.", "Formation energy, not settled: 0.89 eV with the Fermi level in mid-gap (0.89 eV at the valence-band top and −0.66 eV at the conduction-band bottom), under the conditions of growth that favour the defect most, with chemical potentials, counted from the elements at 0 K, of −1.55 eV for S and −3.48 eV for O, in equilibrium with elemental Ga, solid Ga₂O₃ from the Materials Project and solid GaS from the Materials Project. Where the energy is below zero, the defect would form until it had moved the Fermi level. These energies put the crystal 31 meV per atom above its competing phases of other formulas, so it is taken as level with them, which narrows the chemical potentials' range or fixes them.", "At a charge of −2 the defect can capture a hole from the valence-band top, which frees 3.80 eV. Its luminescence isn't settled, since its levels aren't, so these numbers are only for information. The atoms then rearrange, by 21.7 amu^½ Å in mass-weighted distance, and give 1.14 eV to phonons, so the emission peaks at 2.65 eV. Of that relaxation, 0.16 eV is the correction for the cell's size, mostly for the ions' polarisation beyond it. The motion and its forces are only those within the cell. An atom moves by 1.5 Å or more, so that distance is too long if a like site lies nearer. By the forces that set off that motion, the phonons' mean energy is 33 meV, and so the Huang–Rhys factor is 34. That makes the band 0.46 eV wide at half its height in the cold, and 0.61 eV at 300 K. The two states' parabolas cross 1.5 eV up, which is the classical barrier to capture without light. Any error in HSE06's gap passes into these energies. This capture is at the level (−1/−2), 3.80 eV above the valence-band top and 1.06 eV below the conduction-band bottom. That isn't among the levels above, since the state at a charge of −1 misses being stable by 0.29 eV where it comes nearest. In that state, with one unpaired electron and 58% of the atoms' spin on two Ga, it has 2 Ga at 2.27 Å, where O had 3 Ga at 1.86 to 1.92 Å (of which 1 Ga is now 2.81 Å away), and lies 1.5 Å off the site.", "At a charge of +2 and −2 at least one starting structure didn't settle, or rearranged the whole cell, and is left out.", "These further numbers aren't settled. Another state at a charge of +2 isn't counted, since the whole cell rearranged. If it is counted, then by r²SCAN's own states, at +2, +1, 0, −1 and −2, (+2/0) lies 0.76 eV above the valence-band top. At a charge of +1 the search for a trapped hole found one that is bound by 0.73 eV, but only 22% of it lies on its leading atom. The distortion that traps the hole costs 0.81 eV, so that its light would peak at 3.32 eV."], "on_the_method": {"known_error": "This sort of defect wasn't checked systematically, but donors' levels deeper than 0.1 eV were 0.4 eV from measured ones on average, and anion vacancies' 0.6 eV; formation energies were 0.5 eV off for Schottky and Frenkel pairs, nearly all in halides, and a like calculation of neutral oxygen vacancies was 0.8 eV off."}}, "run_times": {"this_property": ["Our DFT code, r²SCAN single point (16 atoms, 36 k-points): 9 s on 4 vCPUs (Intel Xeon).", "Our DFT code, HSE06 single point with band energies (16 atoms, 32 k-points, bands at 2 k-points): 55 s on 16 vCPUs (Intel Xeon).", "Our DFT code, r²SCAN single point with band energies (16 atoms, 72 k-points, bands at 4 k-points): 16 s on 4 vCPUs (Intel Xeon).", "Our DFT code, r²SCAN DFPT Γ-point phonons, permittivity and Born charges with their ground state (16 atoms, 36 k-points, further k-points of its own for the field's response): 52 s on 16 vCPUs (AMD EPYC).", "pydefect, finite-size charge corrections, 33 runs: 1 to 4 s each on 4 vCPUs (AMD EPYC), summing to 72 s.", "Its runs, timed or not, include those on the perfect crystal, and any on an element, but not those behind its hull of competing phases."]}}